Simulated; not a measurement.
{"formula": "MgPd7Pt4", "space_group": "P-1", "property": "relaxed structure and formation energy", "method": {"name": "r²SCAN", "program": "dft", "known_error": "On alloys and other crystals with few anions or none in our tests, it missed measured formation enthalpies by 0.05 eV per atom and volumes by 1.5% on average. Its competing phases and elements may have used any of our builds. Put on one zero, their energies agreed within 0.13 meV per atom in nine of ten, but about one magnetic run in fifty ended in another state."}, "notes": ["A learned potential took the relaxation's first steps, and DFT finished it. No distortion of lower symmetry was looked for, except any that an order of spins or orbitals brings, so the crystal may be unstable against one.", "The values with spin–orbit coupling rest on a further run, with no atom moved. All the others leave it out.", "The hull is built from a list of measured and predicted phases of these elements, in the same method. Most of those were relaxed by a learned potential and then loosely by DFT, which in a few left the potential's cell as it was.", "In our tests the cohesive energies of 22 transition metals missed by 0.4 eV per atom on average, and a compound carries its elements' errors in proportion.", "The states at the Fermi level are averaged over about 0.1 eV.", "A label such as Pd1 counts that element's sites, in the structure's order.", "The formation energy is relative to hcp Mg, fcc Pd (ferromagnetic in r²SCAN, unlike the real metal; the moments lower that metal by about 10 meV per Pd atom) and fcc Pt.", "Our list of phases has no other structure of this formula, so none was compared."], "structure": {"cell": {"a": 4.794, "b": 5.524, "c": 7.367, "alpha": 101.49, "beta": 108.87, "gamma": 90.14}, "sites": [["Mg", "1a", 0, 0, 0], ["Pd", "1c", 0, 0.5, 0], ["Pd", "2i", 0.0035, 0.6686, 0.6715], ["Pd", "2i", 0.4967, 0.0812, 0.3307], ["Pd", "2i", 0.499, 0.2497, 0.9984], ["Pt", "2i", 0.0044, 0.1692, 0.6682], ["Pt", "2i", 0.497, 0.5835, 0.3331]], "relaxed_in": "r²SCAN", "before_relaxation": {"source": "a guess, made by putting other elements into another crystal's structure, and relaxing or resizing it with learned potentials", "space_group": "P-1", "cell": {"a": 4.793, "b": 5.539, "c": 7.369, "alpha": 101.42, "beta": 108.97, "gamma": 90.08}, "sites": [["Mg", "1a", 0, 0, 0], ["Pd", "1c", 0, 0.5, 0], ["Pd", "2i", 0.003, 0.6678, 0.671], ["Pd", "2i", 0.4972, 0.0818, 0.3316], ["Pd", "2i", 0.4967, 0.2496, 0.9978], ["Pt", "2i", 0.0057, 0.1687, 0.6677], ["Pt", "2i", 0.4938, 0.5833, 0.3312]]}}, "values": {"formation_energy_eV_per_atom": -0.206, "energy_above_hull_meV_per_atom": 18, "cohesive_energy_eV_per_atom": 4.63, "band_gap_eV": 0.0, "states_at_fermi_level_per_eV_per_atom": 1.49, "unenhanced_sommerfeld_coefficient_mJ_per_K2_per_mol_of_atoms": 3.52, "density_g_per_cm3": 14.26, "volume_Å3_per_atom": 15.04, "magnetic_order": "none", "formation_energy_with_spin_orbit_eV_per_atom": -0.208, "band_gap_with_spin_orbit_eV": 0.0, "states_at_fermi_level_with_spin_orbit_per_eV_per_atom": 1.38, "dimensions_of_bonding": 3, "is_polar": false, "nearest_neighbours_Å": {"Mg–Pd": 2.73, "Pd–Pd": 2.74, "Pd–Pt": 2.75}, "neighbours": {"Mg": "10 Pd (2 at 2.73, 6 at 2.76 and 2 at 2.77 Å) and 2 Pt at 2.79 Å [cuboctahedron]", "Pd1": "4 Pt (2 at 2.75 and 2 at 2.77 Å), 2 Mg at 2.76 Å and 6 Pd (2 at 2.76 and 4 at 2.77 Å) [cuboctahedron]", "Pd2 and Pd3": "1 Mg at 2.73 to 2.76 Å, 6 Pt at 2.75 to 2.82 Å and 5 Pd at 2.74 to 2.82 Å [cuboctahedron]", "Pd4": "7 Pd at 2.74 to 2.79 Å, 3 Pt (1 at 2.75, 1 at 2.77 and 1 at 2.78 Å) and 2 Mg at 2.76 and 2.77 Å [cuboctahedron]", "Pt1": "8 Pd at 2.75 to 2.82 Å, 3 Pt (1 at 2.75, 1 at 2.77 and 1 at 2.78 Å) and 1 Mg at 2.79 Å [cuboctahedron]", "Pt2": "9 Pd at 2.75 to 2.82 Å and 3 Pt (1 at 2.75, 1 at 2.77 and 1 at 2.79 Å) [cuboctahedron]"}, "lowest_mixture_of_other_formulas": [{"formula": "MgPd2Pt5", "space_group": "I4/mmm", "share_of_atoms": 0.417, "formation_energy_eV_per_atom": -0.351, "structure_is_from": "Alexandria"}, {"formula": "Pd7Pt", "space_group": "Fm-3m", "share_of_atoms": 0.333, "formation_energy_eV_per_atom": -0.015, "structure_is_from": "Alexandria"}, {"formula": "MgPd6Pt", "space_group": "Fm-3m", "share_of_atoms": 0.25, "formation_energy_eV_per_atom": -0.291, "structure_is_by_analogy": true}], "energy_above_that_mixture_meV_per_atom": 18}, "notes_on_the_results": {"notes": ["The relaxed crystal is itself among the listed phases, one built by analogy with a form of MgPd₇Au₄.", "Weak moments appear on a coarse mesh of k-points, but not on the finest."]}, "run_times": {"relaxation_and_ground_state": ["The learned potential PET-MAD, first guess at the structure, which DFT may not use (12 atoms): 13 s on 4 vCPUs (AMD EPYC).", "r²SCAN single point (12 atoms, 48 k-points, spin-polarised): 34 s on 4 vCPUs (AMD EPYC).", "r²SCAN single point, 22 runs: from 8 s (12 atoms, 216 k-points, light settings) to 2.1 min (12 atoms, 540 k-points, spin-polarised) on 16 vCPUs (AMD EPYC), summing to 14 min.", "r²SCAN relaxation, 3 runs (12 atoms): from 42 s (540 k-points, 4 steps) to 3.7 min (540 k-points, spin-polarised, 4 steps) on 16 vCPUs (AMD EPYC), summing to 5.8 min.", "r²SCAN single point with band energies, 2 runs (12 atoms, 240 k-points, bands at 290 k-points): 27 to 29 s each on 16 vCPUs (AMD EPYC).", "r²SCAN single point with density of states (12 atoms, 120 k-points, 960-point k-mesh for the density of states): 17 s on 16 vCPUs (AMD EPYC).", "r²SCAN+SOC single point with density of states (12 atoms, 120 k-points, 960-point k-mesh for the density of states): 1.7 min on 16 vCPUs (AMD EPYC).", "Together these used 6.2 vCPU-hours."]}}